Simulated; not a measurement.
{"subject": "Diffusion of one P adatom on Al(110)", "series": ["Adatoms on Al(110), in which the adatom changes", "P adatoms on metals' fcc (110) faces, in which the substrate's metal changes"], "substrate": "The cell has Al₈₄ and one adatom, in 11.28 × 11.97 Å at 90°, and is 24.0 Å high. It was cut from the fcc crystal (a = 3.990 Å in r²SCAN+rVV10), with close-packed rows along x, and its lowest 36 atoms are held. The clean slab was relaxed in each semilocal method, also from one random shake, which found nothing lower by over 0.02 eV. No other reconstruction was tried, whatever the real face does.", "method": {"r²SCAN+rVV10": "Plane-wave PAW in the DFT code, with a cutoff of 450 eV (the middle of a smooth one), 3 × 3 k-points centred on Γ, Gaussian smearing of 0.15 eV extrapolated to zero, and a dipole correction. Sites and saddles were run without spin, unless a test of each found a lower magnetic state. Each site and saddle is converged to 0.03 eV/Å on DFT's own forces, and each saddle's DFT curvature along its path is negative or nearly zero, unless a doubt says otherwise. Forces had an SCF tolerance of 1e-6 eV an atom, which is looser than the default. Each energy had the default, and the program's search for lower electronic states.", "PBEsol": "Converged in the same way at its own lattice constant (+0.6%), with a cutoff of 420 eV. Its points began at r²SCAN+rVV10's, and it had no search of its own for other sites or paths.", "RPBE": "Converged in the same way at its own lattice constant (+1.9%), with a cutoff of 420 eV. Its points began at r²SCAN+rVV10's, and it had no search of its own for other sites or paths.", "search": "The learned potential PET-MAD-S v1.6.0 and then PET-OMAD-S v1.0.0, corrected to this case's 15 r²SCAN+rVV10 points, proposed the structures. From 7 unlike places it found 1 site and traced 2 paths between sites. Exchange with the surface's atoms isn't covered. Every energy here is DFT's, but which sites a saddle joins, and the stability of each point in other directions, rest on that corrected potential.", "left_out": "The energies have no zero-point or thermal part, and no spin–orbit coupling. The cell is neutral, and the surface has no defects but those named."}, "known_errors": ["Against 87 measured barriers on flat faces, mostly of metals, r²SCAN+rVV10's median error is 26% (0.08 eV), more often too high than too low, which misses our mark of 20%. Between cases that share an adatom or a substrate and differ by over 0.1 eV, it has the right order in 169 of 186 pairs, with a mean error of 47% of the mean difference. The measurements have errors too, and those of different laboratories sometimes differ severalfold. On the 67 that all three have, the median errors are 25% in r²SCAN+rVV10, 26% in PBEsol and 19% in RPBE.", "Against 26 measured adsorption energies of metal atoms, nearly all on metals, r²SCAN+rVV10's median error is 26% (0.53 eV; always guessing the measured median gives 15%), and it binds too strongly in 21. That misses our mark of 10%.", "A harder search from other starts, begun on another potential, was made for 24 random cases of this sort. It changed none of 31 barriers by over 0.03 eV, and 2 more had a value in only one of the searches. Rearranged structures are only met by chance, and it met one over 0.1 eV below the usual search's lowest in 1 of those cases. In one its lowest site was 1.6 eV (20%) higher.", "In 15 random cases on flat metals, two more layers with a finer k-mesh and more vacuum changed barriers by a mean of 0.01 eV (2% of their mean size) and at most 0.03 eV, and adsorption energies by a mean of 0.04 eV (1% or less of their mean size) and at most 0.14 eV. In 1 case the larger cell gave no barrier. In one more the two cells' lowest sites were unlike structures, 2.8 eV apart.", "In 11 random cases on flat metals, a wider cell changed barriers by a mean of 0.01 eV (3% of their mean size) and at most 0.07 eV, and adsorption energies by a mean of 0.04 eV (1% of their mean size) and at most 0.11 eV. In one more the two cells' lowest sites were unlike structures, 1.1 eV apart."], "meanings": "An adsorption energy is from the clean slab and the free atom, and is negative where the atom binds. A barrier for hopping is the highest saddle on the lowest route that was found from the adatom's lowest site to a copy of it, less that site's energy. A structure counts as rearranged, and not as a site, if an atom of the slab has left its place, or if the adatom lies over 2 Å below where it would touch the slab from above (by covalent radii).", "energies_eV": {"barrier for hopping, in the easiest direction": {"r²SCAN+rVV10": 0.672, "PBEsol": 0.743, "RPBE": 0.554}, "adsorption energy": {"r²SCAN+rVV10": -4.615, "PBEsol": -5.01, "RPBE": -4.201}}, "agreement_between_methods": ["The barrier for hopping spans 0.189 eV among these 3 methods, or 29% of their mean size.", "The adsorption energy spans 0.809 eV among these 3 methods, or 18% of their mean size.", "They agree on the sign of each energy that more than one of them gives."], "rates_per_second": {"about": "At 25, 100, 250 and 400 °C, for crossing one copy of that saddle from the site that its barrier counts from, by transition-state theory with no tunnelling or recrossing. Every method takes r²SCAN+rVV10's prefactors, which treat the adatom alone, on a held slab, as a quantum harmonic oscillator. The prefactors haven't been checked against measurements, and an error of 0.1 eV in a barrier changes a rate 49-fold at 25 °C and 5.6-fold at 400 °C.", "hopping, in the easiest direction": {"prefactor": "1.4e12, 1.5e12, 1.5e12, 1.5e12 (from vibrations of 4.0, 4.5 and 7.5 THz at the site, and 8.0 and 10.9 THz across the saddle)", "r²SCAN+rVV10": "6.2e0, 1.2e3, 5.1e5, 1.4e7", "PBEsol": "3.9e-1, 1.4e2, 1.1e5, 4.2e6", "RPBE": "6.2e2, 4.9e4, 7.0e6, 1.1e8", "fastest_over_slowest": "1.6e3, 3.6e2, 66, 26"}}, "routes_in_r²SCAN+rVV10": {"barrier for hopping, in the easiest direction": "Routes of this height span the whole plane. On the corrected potential one of them has 1 move, of 4.0 Å, and advances by (0.0, -4.0) Å."}, "sites_and_saddles_in_r²SCAN+rVV10": {"lowest site": {"place": "a hollow of the trough", "nearest_neighbours_A": "1 Al at 2.45, 4 Al at 2.55", "height_over_the_clean_slab's_outermost_atom_A": 0.99, "most_displaced_atom_of_the_slab": "Al, by 0.21 Å", "adatom's_Bader_charge_e": -2.19, "adatom's_Hirshfeld_moment_muB": 0.0, "change_in_the_work_function_eV": 0.09, "atoms_around_the_adatom_A": "P 0.00 0.00 0.00; Al 0.00 0.00 -2.45; Al 1.48 -1.86 -0.94; Al -1.48 -1.86 -0.94; Al 1.48 1.86 -0.94; Al -1.48 1.86 -0.94; Al 2.88 0.00 -2.40; Al -2.89 0.00 -2.40"}, "saddle of the hop": {"energy_over_the_lowest_site_eV": 0.672, "place": "a short bridge, on a row", "nearest_neighbours_A": "2 Al at 2.25", "height_over_the_clean_slab's_outermost_atom_A": 1.26, "most_displaced_atom_of_the_slab": "Al, by 0.45 Å", "adatom's_Hirshfeld_moment_muB": 0.0, "change_in_the_work_function_eV": 0.17, "adatom's_rough_share_of_the_motion_along_the_path": 0.68, "atoms_around_the_adatom_A": "P 0.00 0.00 0.00; Al -1.87 0.00 -1.26; Al 1.87 0.00 -1.26; Al 0.00 -1.82 -2.19; Al 0.00 1.82 -2.19; Al -1.39 0.00 -3.98; Al 1.39 0.00 -3.98"}}, "clean_surface": {"work_function_eV": {"r²SCAN+rVV10": 4.03, "PBEsol": 4.01, "RPBE": 3.91}}, "free_atom": {"moment_muB": {"r²SCAN+rVV10": 3.0, "PBEsol": 3.0, "RPBE": 3.0}}, "run_times": ["r²SCAN+rVV10 relaxation of a bulk metal in the DFT code (1 atoms): 7 s on 8 vCPUs (AMD EPYC).", "r²SCAN+rVV10 relaxation of a clean slab (84 atoms): 137 s on 16 vCPUs (AMD EPYC).", "search for sites and paths on the learned potential PET-MAD-S v1.6.0 (85 atoms): 284 s on 8 vCPUs (AMD EPYC).", "r²SCAN+rVV10 single points that steer the search in the DFT code, 3 runs (85 atoms): 8 to 19 s each on one H100.", "search for sites and paths on the learned potential PET-OMAD-S v1.0.0, corrected to the DFT points so far, 3 runs (85 atoms): 71 to 260 s each on 8 vCPUs (AMD EPYC, Intel Xeon).", "r²SCAN+rVV10 points that settle a minimum, and its search for lower states, in the DFT code (85 atoms): 28 s on one H100.", "r²SCAN+rVV10 points that settle a saddle, and its search for lower states, in the DFT code, 2 runs (85 atoms): 27 to 31 s each on one H100.", "r²SCAN+rVV10 single point of a clean slab, with the search for lower states, in the DFT code (84 atoms): 140 s on 16 vCPUs (AMD EPYC).", "r²SCAN+rVV10 states of a free atom in the DFT code (1 atoms): 36 s on 8 vCPUs (AMD EPYC).", "r²SCAN+rVV10 single points for the adatom's vibrations in the DFT code, 3 runs (85 atoms): 16 to 21 s each on one H100.", "PBEsol relaxation of a bulk metal in the DFT code (1 atoms): 5 s on 8 vCPUs (AMD EPYC).", "PBEsol relaxation of a clean slab, 2 runs (84 atoms): 12 to 55 s each on 16 vCPUs (AMD EPYC).", "PBEsol single point of a clean slab, with the search for lower states, in the DFT code (84 atoms): 99 s on 16 vCPUs (AMD EPYC).", "PBEsol states of a free atom in the DFT code (1 atoms): 12 s on 8 vCPUs (AMD EPYC).", "PBEsol points that settle a minimum, and its search for lower states, in the DFT code (85 atoms): 19 s on one H100.", "PBEsol points that settle a saddle, and its search for lower states, in the DFT code, 2 runs (85 atoms): 21 to 23 s each on one H100.", "RPBE relaxation of a bulk metal in the DFT code (1 atoms): 6 s on 8 vCPUs (AMD EPYC).", "RPBE relaxation of a clean slab, 2 runs (84 atoms): 13 to 66 s each on 16 vCPUs (AMD EPYC).", "RPBE single point of a clean slab, with the search for lower states, in the DFT code (84 atoms): 122 s on 16 vCPUs (AMD EPYC).", "RPBE states of a free atom in the DFT code (1 atoms): 13 s on 8 vCPUs (AMD EPYC).", "RPBE points that settle a minimum, and its search for lower states, in the DFT code (85 atoms): 30 s on one H100.", "RPBE points that settle a saddle, and its search for lower states, in the DFT code, 2 runs (85 atoms): 20 to 22 s each on one H100."]}